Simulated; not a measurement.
{"step": "SiIOH* → OH* + SiI*", "face": "tetragonal WSi₂(112)", "about": "Part of a network of reactions for the thermal atomic layer deposition of WSi2 on itself. The slab was cut from the crystal at rev-vdW-DF2's lattice (a = 3.226, c = 7.858 Å), and is 8.4 Å thick, with its lowest 57% of atoms held and Si outermost. In rev-vdW-DF2 it had the lowest surface energy of 19 endings of 9 low-index faces that aren't polar, each in its smallest cell, at chemical potentials midway between those of the film's equilibria with its two neighbouring solids. In rev-vdW-DF2's tests of this slab with Cl, CO and an adatom, a finer k-mesh than the energies' moved an energy of adsorption by up to 0.005 eV (0.3%), a wider cell (where the site was the same) by 0.04 eV (2.4%), and more held layers by 0.09 eV (5.5%), where the percentages are of those energies' mean size. Its outer atoms shift off their symmetric places, in patterns that lie within 0.02 eV a cell of one another. The film is taken to be this form of the crystal, though it may grow in another, or be amorphous.", "method": "Plane-wave PAW DFT in our DFT code. rev-vdW-DF2 made the structures and vibrations, from starts that learned potentials proposed, and r²SCAN+rVV10, optB88-vdW and RPBE are single points on those structures. optB88-vdW is close kin to rev-vdW-DF2, so their agreement shows little, and RPBE has no dispersion, so it binds large fragments too weakly. A star marks what is adsorbed. Each fragment is alone in its cell on a clean face, where a film that grows is crowded and rough. Energies are electronic, with no zero-point energy unless they say so. The slab is W24Si60, with its lowest 48 atoms held, in a cell of 1.24 nm² by 25 Å, with a dipole correction. Its k-mesh is 2×2 shifted for structures and 3×3 for energies, which are extrapolated from a Gaussian smearing of 0.2 eV. Each energy had a search for lower electronic states. rev-vdW-DF2's also tested for a magnet, and the other methods have spin only where it found one. Wavenumbers are with the slab held still, so by the reduced mass the stretch of a bond to one of its atoms is too low, by up to about half where that atom is much the lighter. Reactants and products are each at their lowest found, and apart, from runs that aren't among those timed here. Atoms count as bonded within 1.22 times the sum of their covalent radii plus 0.1 Å, and hollows of different stacking aren't told apart.", "search": "The learned potential PET-MAD began 18 scans and 40 guesses with the bonds half made, and refined the lowest, which it also tried at 24 other places. Another learned potential climbed from 32 copies of the lowest tops. DFT tried 3 of the lowest paths, and a lower one may exist. Moves between sites and conformers are taken to be faster than the step. One calculator jumped between all these structures, which is the likely cause of any warning on its trajectory's energy.", "known_errors": ["Against 15 barriers of small molecules on Ru, Rh, Ir and NiAl, derived from measurements (three are those of functionals that match molecular beams, one of them RPBE), the mean absolute error was 0.41 eV (46% of the mean size) in rev-vdW-DF2, 0.50 (55%) in r²SCAN+rVV10, 0.35 (39%) in optB88-vdW and 0.16 (18%) in RPBE. On average rev-vdW-DF2 put the 7 from the gas 0.56 eV (77%) too low, the 5 splittings on the surface 0.29 eV (31%) too low and the 3 recombinations 0.28 eV (22%) too high. In rev-vdW-DF2, 29 differences between them of over 0.2 eV (0.87 on average) were 58% off, and 86% had the right sign. So rev-vdW-DF2 missed our pass mark (0.2 eV and 25%, with differences under 50% off and 85% right in sign). RPBE met it. Trends between faces are barely tested. No measured case had a halogen, a precursor or a large ligand, or was on Mo or a silicide.", "A random 162 steps were searched again on PET-MAD alone, about three times as hard and from another seed. In rev-vdW-DF2 its top was over 0.1 eV lower (about 14% of a typical barrier) in 24, and that much higher in 11. Only 10 of the lower ones were converged saddles that lead to the products, and those were at most 0.5 eV lower.", "As a test of the program alone, VASP made r²SCAN+rVV10 single points on the same structures for 1099 steps of smaller fragments without spin. Its barriers differed from our DFT code's by a mean 0.004 eV (0.6% of their mean size), and by at most 0.03."], "outcome": "The top is a saddle that was converged on DFT's forces, with a negative curvature along its mode. DFT relaxations from its two sides gave the structures before and after it. Those could stop at 0.05 eV/Å, so either may be a shelf and no true minimum.", "top_above_the_reactants_eV": {"rev-vdW-DF2": 0.39, "r²SCAN+rVV10": 0.46, "optB88-vdW": 0.43, "RPBE": 0.43, "range": "0.07 eV, 16% of their mean size (0.07 eV without RPBE)"}, "reaction_energy_eV": {"rev-vdW-DF2": -0.26, "r²SCAN+rVV10": -0.3, "optB88-vdW": -0.25, "RPBE": -0.37, "range": "0.12 eV, 41% of their mean size (0.05 eV without RPBE)", "signs": "agree"}, "rates": {"about": "By transition-state theory, at kT/h over the highest in free energy of the top and the two sides, with no tunnelling, diffusion or count of equivalent paths. Where two fragments meet, a constant is per site, and is to be multiplied by both coverages. The adsorbate's atoms vibrate harmonically on a rigid slab, with imaginary modes and those under 50 cm⁻¹ raised to that, which understates the entropy of what is loosely bound.", "°C": [200, 300, 400], "forward": {"rev-vdW-DF2_zero_point_change_to_the_top_eV": -0.02, "rev-vdW-DF2_prefactor_over_the_top_at_300_°C_per_s": "2.4e+12", "log10_rate_constant_per_s": {"rev-vdW-DF2": [8.4, 9.1, 9.6], "r²SCAN+rVV10": [7.7, 8.5, 9.1], "optB88-vdW": [8.0, 8.8, 9.3], "RPBE": [8.0, 8.7, 9.3], "range": [0.7, 0.6, 0.5], "range_without_RPBE": [0.7, 0.6, 0.5]}}, "backward": {"rev-vdW-DF2_zero_point_change_to_the_top_eV": -0.01, "rev-vdW-DF2_prefactor_over_the_top_at_300_°C_per_s": "3.4e+12", "log10_rate_constant_per_s": {"rev-vdW-DF2": [5.6, 6.8, 7.7], "r²SCAN+rVV10": [4.5, 5.9, 6.9], "optB88-vdW": [5.5, 6.7, 7.6], "RPBE": [4.1, 5.6, 6.6], "range": [1.5, 1.2, 1.1], "range_without_RPBE": [1.1, 0.9, 0.8]}}}, "in_rev-vdW-DF2": {"apart": {"SiIOH*": "Si to 1 Si and 1 W", "OH*": "O to 1 Si", "SiI*": "Si to 2 Si and 1 W"}, "along_the_path": {"before": {"eV_against_the_top_on_the_structures_mesh": -0.31, "parting_O1–Si3_Å": 1.67, "bonded": "Si to 1 Si and 1 W"}, "top": {"eV_against_the_top_on_the_structures_mesh": 0.0, "parting_O1–Si3_Å": 1.77, "bonded": "O to 1 Si; Si to 3 Si and 1 W"}, "after": {"eV_against_the_top_on_the_structures_mesh": -0.81, "parting_O1–Si3_Å": 3.34, "bonded": "O to 1 Si; Si to 2 Si and 1 W"}}, "at_the_top": {"bonds_to_the_slab_Å": {"O1–Si(s)": [2.25], "Si3–Si(s)": [2.41, 2.85, 2.89], "Si3–W(s)": [2.48]}, "own_bonds_Å": {"O1–H2": 0.98, "O1–Si3": 1.77, "Si3–I4": 2.53}, "bader_charge_e": -0.29, "bader_charges_e": {"O1": -1.37, "H2": 0.57, "Si3": 0.99, "I4": -0.47}, "work_function_eV": {"clean": 4.63, "with_it": 4.39}, "d_band_centre_of_the_bonded_atoms_when_clean_eV": -0.31, "largest_move_of_a_slab_atom_Å": 0.4, "wavenumbers_cm-1": "121i 25 37 81 194 201 272 364 417 620 887 3586", "structure_Å": "O1 0.00 0.00 1.87; H2 -0.25 -0.13 2.80; Si3 0.33 1.62 1.25; I4 -1.07 2.93 2.90; Si(s) -0.96 -0.60 -0.08; W(s) 0.21 1.28 -1.21; Si(s) -0.61 3.64 -0.53; Si(s) 2.28 2.64 0.27"}}, "run_times": ["a search for a fragment's poses with the learned potential PET-MAD (88 atoms): 459 s on 16 vCPUs (Intel Xeon).", "a search for a step's saddles with the learned potential PET-MAD (88 atoms): 1,426 s on 16 vCPUs (Intel Xeon).", "rev-vdW-DF2 search for a saddle and its ends in our DFT code, with the learned potential PET-MAD choosing the steps, 2 runs (88 atoms): 319 to 431 s each on 16 vCPUs (AMD EPYC).", "rev-vdW-DF2 relaxation of a slab in our DFT code (84 atoms): 26 s on 16 vCPUs (AMD EPYC).", "rev-vdW-DF2 single point on a slab in our DFT code, with a search for lower electronic states, 3 runs (84 to 88 atoms): 16 to 202 s each on 16 vCPUs (AMD EPYC).", "r²SCAN+rVV10 single point on a slab in our DFT code, with a search for lower electronic states, 2 runs (84 to 88 atoms): 82 to 128 s each on 16 vCPUs (AMD EPYC).", "optB88-vdW single point on a slab in our DFT code, with a search for lower electronic states, 2 runs (84 to 88 atoms): 29 to 66 s each on 16 vCPUs (AMD EPYC, Intel Xeon).", "RPBE single point on a slab in our DFT code, with a search for lower electronic states, 2 runs (84 to 88 atoms): 19 to 74 s each on 16 vCPUs (AMD EPYC, Intel Xeon).", "searches for saddles and their ends with a learned potential, and not DFT (88 atoms): 8 s on one shared H100.", "rev-vdW-DF2 force constants of an adsorbate by finite differences in our DFT code (88 atoms): 863 s on 16 vCPUs (Intel Xeon)."]}